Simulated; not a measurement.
{"formula": "LiScSeS", "space_group": "R3m", "property": "effective masses", "method": {"name": "r²SCAN without spin–orbit coupling or phonons, as the bare bands' conductivity masses, averaged over each edge's carriers at 300 K", "program": "The DFT code and BoltzTraP2 26.3.1", "known_error": "In our tests against HSE06 with spin–orbit coupling, r²SCAN's mean masses were 8% off for the electrons of 12 semiconductors and 13% off for the holes of nine, which were mostly too light."}, "notes": ["A carrier's mass is the harmonic mean over directions.", "The distance to the next band is the least at one k-point, among the states within 0.1 eV of the edge.", "Spin–orbit coupling splits a degenerate valence top, and can make the holes' density-of-states mass lighter.", "Coordinates of k are in the reciprocal axes of the conventional cell.", "The remaining notes are on the crystal's structure and ground state.", "The gap in r²SCAN is typically 20 to 30% too narrow, by our tests."], "structure": {"cell": {"a": 3.773, "c": 18.729}, "sites": [["Li", "3a", 0, 0, 0], ["Sc", "3a", 0, 0, 0.4923], ["Se", "3a", 0, 0, 0.2435], ["S", "3a", 0, 0, 0.7499]], "relaxed_in": "r²SCAN", "starting_structure": "a calculated one from the Open Quantum Materials Database"}, "values": {"electron_mass_mₑ": 0.62, "electron_masses_by_direction_mₑ": {"in the ab plane": 0.55, "along c": 0.83}, "electron_density_of_states_mass_mₑ": 1.7, "effective_density_of_conduction_states_at_300_K_per_cm3": 5.4e+19, "conduction_bottom_at": "zone-boundary point k = (0, 0.5, 1)", "distance_to_the_next_conduction_band_eV": 1.7, "hole_mass_mₑ": 0.62, "hole_masses_by_direction_mₑ": {"in the ab plane": 0.44, "along c": 3.9}, "hole_density_of_states_mass_mₑ": 1.6, "effective_density_of_valence_states_at_300_K_per_cm3": 5e+19, "valence_top_at": "Γ", "distance_to_the_next_valence_band_eV": 0.0}, "ground_state": {"method": "r²SCAN", "program": "dft", "energy_above_hull_meV_per_atom": 7, "magnetic_order": "none"}, "notes_on_the_results": {"notes": ["Two bands meet at the valence top, to within 5 meV."]}, "run_times": {"this_property": ["r²SCAN single point with band energies, 5 runs (4 atoms, 108 k-points): from 4 s (bands at 98 k-points) to 12 s (bands at 320 k-points) on 4 vCPUs, summing to 37 s.", "BoltzTraP2, band interpolation and Boltzmann transport (4 atoms, 4 bands, 588 irreducible k-points): 7 s on 4 vCPUs (Intel Xeon).", "Together these used 2.9 vCPU-minutes."]}}